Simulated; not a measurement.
{"formula": "Na2ZnV2O7", "space_group": "P-42_1m", "property": "dielectric response", "method": {"name": "r²SCAN perturbation theory, at 0 K", "program": "dft"}, "notes": ["The indices and the reflectance, at normal incidence, hold well below the gap and above the vibrations, and the polarisability is by Clausius and Mossotti's relation. A single permittivity is a mean over directions, and the single index and the reflectance follow from the mean electronic permittivity. The principal indices are listed lowest first, and the birefringence is their spread.", "Tensors have x along a and y in the plane of a and b, and a Born tensor is that of the atom at its site's listed position, with a row for each direction of the field. An element's sites are numbered in the structure's order.", "The listed frequencies are harmonic, at Γ and transverse, with each degenerate set given once, and a negative one is imaginary. Stability away from Γ wasn't calculated.", "The remaining notes are on the crystal's structure and ground state.", "In a chromate or an alkali metal's vanadate, the gap in r²SCAN can be too wide, as four were by 15 to 23% in our tests."], "caution": "Some of these results are doubtful; see the notes after them.", "values": {"static_permittivity": null, "electronic_permittivity": 3.06, "ionic_permittivity": null, "refractive_index": 1.75, "principal_refractive_indices": [1.643, 1.802, 1.802], "birefringence": 0.16, "reflectance_below_the_gap": 0.074, "electronic_polarisability_Å3_per_formula_unit": 16.8, "static_permittivity_tensor": null, "electronic_permittivity_tensor": [[3.25, 0, 0], [0, 3.25, 0], [0, 0, 2.7]], "born_charges_e": [{"site": "Na", "mean": 1.15, "tensor": [[1.03, 0.21, -0.1], [0.21, 1.03, -0.1], [0.07, 0.07, 1.4]]}, {"site": "Zn", "mean": 2.21, "tensor": [[2.79, -0.29, 0], [0.29, 2.79, 0], [0, 0, 1.05]]}, {"site": "V", "mean": 3.35, "tensor": [[3.65, 0.13, -0.07], [0.13, 3.65, -0.07], [-0.11, -0.11, 2.77]]}, {"site": "O1", "mean": -1.98, "tensor": [[-2.5, 1.88, 0], [1.88, -2.5, 0], [0, 0, -0.94]]}, {"site": "O2", "mean": -1.24, "tensor": [[-0.72, -0.08, 0.08], [-0.08, -0.72, 0.08], [-0.01, -0.01, -2.3]]}, {"site": "O3", "mean": -1.69, "tensor": [[-1.15, -0.51, -0.14], [-0.64, -2.96, -0.48], [-0.11, -0.36, -0.96]]}], "infrared_active_frequencies_cm-1": [12, 67, 76, 92, 100, 126, 140, 140, 161, 197, 216, 219, 229, 265, 284, 340, 346, 366, 446, 483, 500, 538, 782, 838, 879, 897, 922, 937], "permittivity_that_each_adds": null, "other_optical_frequencies_cm-1": [-52, -4, 62, 94, 113, 117, 132, 145, 188, 211, 216, 223, 314, 321, 337, 410, 434, 503, 528, 831, 900, 932, 942], "highest_polar_longitudinal_frequency_cm-1": 995}, "structure": {"cell": {"a": 8.248, "c": 5.062}, "sites": [["Na", "4e", 0.1639, 0.6639, 0.4915], ["Zn", "2a", 0, 0, 0], ["V", "4e", 0.3548, 0.8548, 0.0776], ["O", "2c", 0, 0.5, 0.7975], ["O", "4e", 0.3526, 0.8526, 0.7527], ["O", "8f", 0.0954, 0.171, 0.7924]], "relaxed_in": "r²SCAN", "starting_structure": "a calculated one from the Materials Project"}, "ground_state": {"method": "r²SCAN", "program": "dft", "energy_above_hull_meV_per_atom": 12, "magnetic_order": "none"}, "notes_on_the_results": {"notes": ["The static permittivity is too unsure to count as a result. A vibration at Γ is imaginary, at 52i cm⁻¹, so in r²SCAN the crystal would distort, unless zero-point motion or heat holds it. The ions' response holds only at a minimum. Moving the atoms along the vibration at 52i cm⁻¹ would lower the space group to P-4. As calculated, the static permittivity would be 30.6 in the plane of a and b and 8.05 along c, with a mean of 23.1.", "The lowest optical vibration's kinetic energy is 61% Na and 36% O, and the highest one's 72% O and 28% V.", "By site, the lowest vibration's kinetic energy is 61% Na, 25% O3 and 11% O2."], "on_the_method": {"known_error": "In our tests against measurements, in r²SCAN, electronic permittivities under 5, in transition metals' compounds, were typically 10% off (4 crystals)."}}, "run_times": {"this_property": ["r²SCAN DFPT Γ-point phonons, permittivity and Born charges with their ground state (24 atoms, 24 k-points, further k-points of its own for the field's response): 53 s on 16 vCPUs (AMD EPYC)."]}}